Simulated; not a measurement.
{"series": "an adatom's exchange into the top layer, as the face changes (dopant: Mg; its sublattice: cation sites; crystal: InN; cover: none)", "what_changes": "the face", "about": "These values are gathered from the members' own records, and the series may have further members that aren't given here. A pair of members is compared in the methods that have both. The methods disagree on it if two put it in opposite orders, each by more than any stated margin, and it's otherwise too close to tell if one is within that margin. Signs are counted likewise. A percentage is null where the mean size is within the margin. Agreement between methods doesn't show that they're right.", "quantities": [{"quantity": "the barrier from the lowest earlier minimum on the surface to the saddle, in eV", "methods_and_checks": ["Plane-wave PAW DFT on slabs in the DFT code, with no zero-point terms. A learned potential proposed the structures, r²SCAN+rVV10 converged them, and any other method is a single point on those. This sort of step hasn't been checked against measurements. Where 17 of our saddles' energies from the gas were set against experiments, mostly for small molecules on silicon and metals, r²SCAN+rVV10 was off by 0.38 eV on average (70% of their mean size), and too low in 16. On the same structures the error was 0.30 eV (55%) in rev-vdW-DF2, 0.28 eV (51%) in RPBE. RPBE has no dispersion term, so can put a state that dispersion binds, as it does a large adsorbed molecule, far too high. The methods' agreement is therefore also counted without it."], "members": [{"member": "(10-10)", "r²SCAN+rVV10": 0.82, "HSE06-D3(BJ)": 0.82, "rev-vdW-DF2": 0.83, "RPBE": 0.76}, {"member": "(11-20)", "r²SCAN+rVV10": 0.44, "HSE06-D3(BJ)": 0.6, "rev-vdW-DF2": 0.38, "RPBE": 0.38}], "agreement": {"margin": 0.03, "all methods but RPBE": {"on_each_member's_sign": {"agree": 2, "disagree": 0}, "on_each_pair's_order": {"agree": 1, "disagree": 0}}, "all methods": {"on_each_member's_sign": {"agree": 2, "disagree": 0}, "on_each_pair's_order": {"agree": 1, "disagree": 0}}, "HSE06-D3(BJ) against r²SCAN+rVV10": {"on_each_member's_sign": {"agree": 2, "disagree": 0}, "on_each_pair's_order": {"agree": 1, "disagree": 0}, "mean_difference": 0.08, "mean_absolute_difference_as_percent_of_the_mean_size": 12.7, "mean_absolute_difference_in_changes_between_members_as_percent_of_their_mean_size": 42.1}, "rev-vdW-DF2 against r²SCAN+rVV10": {"on_each_member's_sign": {"agree": 2, "disagree": 0}, "on_each_pair's_order": {"agree": 1, "disagree": 0}, "mean_difference": -0.025, "mean_absolute_difference_as_percent_of_the_mean_size": 5.6, "mean_absolute_difference_in_changes_between_members_as_percent_of_their_mean_size": 18.4}, "RPBE against r²SCAN+rVV10": {"on_each_member's_sign": {"agree": 2, "disagree": 0}, "on_each_pair's_order": {"agree": 1, "disagree": 0}, "mean_difference": -0.06, "mean_absolute_difference_as_percent_of_the_mean_size": 9.5, "mean_absolute_difference_in_changes_between_members_as_percent_of_their_mean_size": 0.0}}}, {"quantity": "the largest rise on the whole way from the reactants to the products, any desorption included, in eV", "methods_and_checks": ["Plane-wave PAW DFT on slabs in the DFT code, with no zero-point terms. A learned potential proposed the structures, r²SCAN+rVV10 converged them, and any other method is a single point on those. This sort of step hasn't been checked against measurements. Where 17 of our saddles' energies from the gas were set against experiments, mostly for small molecules on silicon and metals, r²SCAN+rVV10 was off by 0.38 eV on average (70% of their mean size), and too low in 16. On the same structures the error was 0.30 eV (55%) in rev-vdW-DF2, 0.28 eV (51%) in RPBE. RPBE has no dispersion term, so can put a state that dispersion binds, as it does a large adsorbed molecule, far too high. The methods' agreement is therefore also counted without it."], "members": [{"member": "(10-10)", "r²SCAN+rVV10": 0.82, "HSE06-D3(BJ)": 0.82, "rev-vdW-DF2": 0.83, "RPBE": 0.76}, {"member": "(11-20)", "r²SCAN+rVV10": 0.44, "HSE06-D3(BJ)": 0.6, "rev-vdW-DF2": 0.38, "RPBE": 0.38}], "agreement": {"margin": 0.03, "all methods but RPBE": {"on_each_member's_sign": {"agree": 2, "disagree": 0}, "on_each_pair's_order": {"agree": 1, "disagree": 0}}, "all methods": {"on_each_member's_sign": {"agree": 2, "disagree": 0}, "on_each_pair's_order": {"agree": 1, "disagree": 0}}, "HSE06-D3(BJ) against r²SCAN+rVV10": {"on_each_member's_sign": {"agree": 2, "disagree": 0}, "on_each_pair's_order": {"agree": 1, "disagree": 0}, "mean_difference": 0.08, "mean_absolute_difference_as_percent_of_the_mean_size": 12.7, "mean_absolute_difference_in_changes_between_members_as_percent_of_their_mean_size": 42.1}, "rev-vdW-DF2 against r²SCAN+rVV10": {"on_each_member's_sign": {"agree": 2, "disagree": 0}, "on_each_pair's_order": {"agree": 1, "disagree": 0}, "mean_difference": -0.025, "mean_absolute_difference_as_percent_of_the_mean_size": 5.6, "mean_absolute_difference_in_changes_between_members_as_percent_of_their_mean_size": 18.4}, "RPBE against r²SCAN+rVV10": {"on_each_member's_sign": {"agree": 2, "disagree": 0}, "on_each_pair's_order": {"agree": 1, "disagree": 0}, "mean_difference": -0.06, "mean_absolute_difference_as_percent_of_the_mean_size": 9.5, "mean_absolute_difference_in_changes_between_members_as_percent_of_their_mean_size": 0.0}}}, {"quantity": "the reaction energy, in eV", "methods_and_checks": ["Plane-wave PAW DFT on slabs in the DFT code, with no zero-point terms. A learned potential proposed the structures, r²SCAN+rVV10 converged them, and any other method is a single point on those. This sort of step hasn't been checked against measurements. Where 17 of our saddles' energies from the gas were set against experiments, mostly for small molecules on silicon and metals, r²SCAN+rVV10 was off by 0.38 eV on average (70% of their mean size), and too low in 16. On the same structures the error was 0.30 eV (55%) in rev-vdW-DF2, 0.28 eV (51%) in RPBE. RPBE has no dispersion term, so can put a state that dispersion binds, as it does a large adsorbed molecule, far too high. The methods' agreement is therefore also counted without it."], "members": [{"member": "(10-10)", "r²SCAN+rVV10": -1.18, "HSE06-D3(BJ)": -1.38, "rev-vdW-DF2": -1.18, "RPBE": -1.32}, {"member": "(11-20)", "r²SCAN+rVV10": -1.17, "HSE06-D3(BJ)": -1.18, "rev-vdW-DF2": -1.19, "RPBE": -1.28}], "agreement": {"margin": 0.03, "all methods but RPBE": {"on_each_member's_sign": {"agree": 2, "disagree": 0}, "on_each_pair's_order": {"agree": 0, "disagree": 0, "too_close_to_tell": 1}}, "all methods": {"on_each_member's_sign": {"agree": 2, "disagree": 0}, "on_each_pair's_order": {"agree": 0, "disagree": 0, "too_close_to_tell": 1}}, "HSE06-D3(BJ) against r²SCAN+rVV10": {"on_each_member's_sign": {"agree": 2, "disagree": 0}, "on_each_pair's_order": {"agree": 0, "disagree": 0, "too_close_to_tell": 1}, "mean_difference": -0.105, "mean_absolute_difference_as_percent_of_the_mean_size": 8.9, "mean_absolute_difference_in_changes_between_members_as_percent_of_their_mean_size": null}, "rev-vdW-DF2 against r²SCAN+rVV10": {"on_each_member's_sign": {"agree": 2, "disagree": 0}, "on_each_pair's_order": {"agree": 0, "disagree": 0, "too_close_to_tell": 1}, "mean_difference": -0.01, "mean_absolute_difference_as_percent_of_the_mean_size": 0.9, "mean_absolute_difference_in_changes_between_members_as_percent_of_their_mean_size": null}, "RPBE against r²SCAN+rVV10": {"on_each_member's_sign": {"agree": 2, "disagree": 0}, "on_each_pair's_order": {"agree": 0, "disagree": 0, "too_close_to_tell": 1}, "mean_difference": -0.125, "mean_absolute_difference_as_percent_of_the_mean_size": 10.6, "mean_absolute_difference_in_changes_between_members_as_percent_of_their_mean_size": null}}}]}